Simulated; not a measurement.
{"formula": "C24H24Cl6Cu2N4O8", "space_group": "P-1", "property": "refractive index and optical absorption", "method": {"name": "r²SCAN+rVV10 by independent particles, moved to HSE06's gap, without excitons, local fields, phonons or spin–orbit coupling", "program": "dft", "known_error": "We have no test on magnets, and in our tests on 54 other crystals with direct gaps over 1.2 eV, it missed the refractive index measured below the gap by 3% on average."}, "notes": ["The onsets share the error of HSE06's gap. In our tests on nine magnetic oxides of copper, HSE06's gap was always wider than the measured one, by 1.4 eV on average.", "Coordinates of k are in the reciprocal axes of the conventional cell.", "The remaining notes are on the crystal's structure and ground state.", "Without a U, the gap in r²SCAN+rVV10 of a compound with moments on an open d shell can be several times too narrow.", "r²SCAN+rVV10 can choose the wrong magnetic order, or give one to a crystal that really has none."], "caution": "Some of these results are doubtful; see the notes after them.", "values": {"refractive_index_at_long_wavelengths": 1.68, "electronic_permittivity": 2.81, "refractive_index_at_589_nm": 1.7, "refractive_index_at_589_nm_by_polarisation": {"at 16° from b": 1.57, "at 37° from c": 1.7, "at 51° from a": 1.83}, "birefringence_at_long_wavelengths": 0.242, "birefringence_at_589_nm": 0.263, "abbe_number": 37, "onset_of_direct_absorption_at_1_per_μm_eV": 4.3, "onset_above_band_gap_eV": 0.49, "onset_of_direct_absorption_at_10_per_μm_eV": 4.97, "direct_absorption_at_589_nm_per_μm": 0, "efficiency_of_an_ideal_solar_cell_0.5_μm_thick_by_direct_absorption_percent": 0.0}, "structure": {"cell": {"a": 7.467, "b": 7.776, "c": 13.638, "alpha": 103.65, "beta": 103.55, "gamma": 89.07}, "sites": [["N", "2i", 0.1182, 0.2871, 0.2108], ["N", "2i", 0.1284, 0.2898, 0.3098], ["H", "2i", -0.0033, 0.7503, 0.5793], ["H", "2i", 0.0358, 0.7703, 0.9383], ["H", "2i", 0.0829, 0.3823, 0.6714], ["H", "2i", 0.0987, 0.9294, 0.437], ["H", "2i", 0.1853, 0.053, 0.025], ["H", "2i", 0.211, 1.0183, 0.5705], ["H", "2i", 0.2716, 0.2576, 0.7163], ["H", "2i", 0.2666, 0.4808, 0.7809], ["H", "2i", 0.2939, 0.8775, 0.7077], ["H", "2i", 0.2619, 0.575, 0.2238], ["H", "2i", 0.317, 0.0437, 0.4727], ["H", "2i", 0.4499, 0.1894, 0.1647], ["Cu", "2i", 0.3748, 0.4165, 0.4234], ["C", "2i", 0.0164, 0.7648, 0.6622], ["C", "2i", 0.0342, 0.778, 0.8597], ["C", "2i", 0.1788, 0.8344, 0.7332], ["C", "2i", 0.1886, 0.8469, 0.8375], ["C", "2i", 0.231, 0.3886, 0.705], ["C", "2i", 0.2302, 0.9535, 0.4938], ["C", "2i", 0.2519, 0.6753, 0.1793], ["C", "2i", 0.3235, 0.0287, 0.0144], ["C", "2i", 0.3271, 0.7839, 0.4968], ["C", "2i", 0.3351, 0.4364, 0.6325], ["C", "2i", 0.3487, 0.9244, 0.9203], ["C", "2i", 0.4727, 0.1044, 0.0936], ["O", "2i", 0.2585, 0.6467, 0.4288], ["O", "2i", 0.2656, 0.3806, 0.5364], ["O", "2i", 0.473, 0.7912, 0.5678], ["O", "2i", 0.4853, 0.5264, 0.6719], ["Cl", "2i", 0.0146, 0.7021, 0.1263], ["Cl", "2i", 0.3666, 0.5982, 0.078], ["Cl", "2i", 0.3555, 0.8763, 0.2628]], "relaxed_in": "r²SCAN+rVV10", "starting_structure": "a measured one from the Crystallography Open Database"}, "ground_state": {"method": "r²SCAN+rVV10", "program": "dft", "energy_above_hull_meV_per_atom": 301, "magnetic_order": "antiferromagnetic"}, "notes_on_the_results": {"notes": ["Every transition is moved up by 2.40 eV, which makes the least direct gap 3.82 eV, as in HSE06. That is also its band gap, to within 0.02 eV.", "The transition across r²SCAN+rVV10's least direct gap, at the zone-boundary point k = (0.5, −0.5, 0), is forbidden or nearly so: its Kane energy 2|p|²/m is under 0.01 eV. The first transition at that point whose mean Kane energy is 1 eV or more lies 1.75 eV higher.", "Direct absorption that is under 1 per μm, but can still matter in a thick piece, begins at the least direct gap of 3.82 eV.", "Some polarisation reaches 1 per μm at 4.29 eV, and each has done so by 4.93 eV. But they don't all reach it at once until 5.51 eV.", "Up to 11 eV, the mean ε₂, smoothed by 0.1 eV, has 6 peaks, of which the lowest in energy and the most prominent are 0.18 at 4.4 eV, 3.0 at 5.7 eV, 2.7 at 8.3 eV and 2.2 at 9.3 eV.", "The shift exceeds the gap that it corrects, so the strength of the absorption near the edge is uncertain. Where that absorption is strong, the index is uncertain too, even at long wavelengths. In a magnet one shift for all transitions is crude, and those within an ion's own shell, which colour many such crystals, are missing. Local fields would lower the index and the absorption most for light polarised perpendicular to its chains.", "The remaining notes are on the crystal's structure and ground state.", "Its volume ends 6% smaller than in the measured structure from which it began. The calculation leaves out thermal and zero-point expansion."]}, "run_times": {"this_property": ["HSE06 single point with band energies (68 atoms, 12 k-points, bands at 6 k-points, spin-polarised): 2.3 min on 32 vCPUs (AMD EPYC).", "r²SCAN+rVV10 single point with independent-particle optics (68 atoms, 72 k-points, 36-point k-mesh for the optics, 308 bands, k·p interpolation between the k-points, spin-polarised): 5.9 min on 16 vCPUs (AMD EPYC).", "r²SCAN+rVV10 single point with independent-particle optics (68 atoms, 72 k-points, 1 k-point for the optics, 83 empty bands, spin-polarised): 5.9 min on 16 vCPUs (AMD EPYC).", "Together these used 4.4 vCPU-hours."]}}